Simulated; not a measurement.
{"formula": "AlO(OH)", "space_group": "Pmn2_1", "property": "band gap", "method": {"name": "HSE06, without phonons or spin–orbit coupling, but for the values that name the coupling", "program": "dft"}, "notes": ["The remaining notes are on the crystal's structure and ground state.", "The measured crystal that matches it was made under high pressure, and may be only metastable at normal pressure.", "A real form can lie above another if it is made at high pressure or temperature. DFT can also misrank two forms, as r²SCAN puts rutile above anatase, and hcp Co above bcc."], "structure": {"cell": {"a": 2.832, "b": 4.226, "c": 4.715}, "sites": [["Al", "2a", 0, 0.2235, 0], ["O", "2a", 0, 0.0008, 0.3413], ["O", "2a", 0, 0.5009, 0.6454], ["H", "2a", 0, 0.3068, 0.5176]], "relaxed_in": "r²SCAN", "starting_structure": "a measured one from the Crystallography Open Database"}, "values": {"band_gap_eV": 7.86, "gap_type": "direct", "valence_top_at": "Γ", "conduction_bottom_at": "Γ", "least_direct_gap_eV": 7.86, "band_gap_with_spin_orbit_eV": 7.86}, "ground_state": {"method": "r²SCAN", "program": "dft", "energy_above_hull_meV_per_atom": 26, "band_gap_eV": 6.86, "magnetic_order": "none"}, "notes_on_the_results": {"notes": ["Spin–orbit coupling doesn't change the gap in r²SCAN on this structure, and so is taken not to change HSE06's.", "The remaining notes are on the crystal's structure and ground state.", "The crystal lies 26 meV per atom above another structure of this formula, a measured one (COD 9005758) in space group Pnma."], "on_the_method": {"known_error": "In our tests on 19 crystals other than halides to which it gave over 6 eV, HSE06 missed the measured gap, mostly an edge of absorption, by 0.65 eV on average, and was usually too narrow."}}, "run_times": {"this_property": ["HSE06 single point with band energies (8 atoms, 108 k-points, bands at 2 k-points): 7 s on 16 vCPUs (AMD EPYC).", "r²SCAN+SOC single point with band energies (8 atoms, 144 k-points, with a search for the band edges over many further k-points): 7 s on 16 vCPUs (AMD EPYC).", "Together these used 3.7 vCPU-minutes.", "Of these, the runs added for a study of the band edges with spin–orbit coupling (methods run: r²SCAN+SOC) used 1.9 vCPU-minutes.", "A calculation may also rest on runs that weren't added for it."]}}